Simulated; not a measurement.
{"formula": "LiBa4CuO4(CO3)2", "space_group": "I-42m", "property": "lattice thermal conductivity", "of": {"temperature_K": 300}, "method": {"name": "the phonons' Boltzmann equation with three-phonon, four-phonon and isotope scattering, and wave-like tunnelling between branches, on forces from r²SCAN", "program": "The DFT code, phono3py 4.13 and FourPhonon 1.3, with our own scripts for the force constants", "known_error": "In our tests near 300 K, some in PBEsol, crystals that were too anharmonic for this method or had imaginary modes came out at 0.3 to 4 times the measured value."}, "notes": ["The crystal is taken as perfectly ordered, and any mixing of its elements on one kind of site, as in a solid solution, would usually lower the conductivity, and greatly if their masses differ widely.", "An element's sites are numbered in the order in which the structure lists them.", "Wavevectors q are in the reciprocal axes of the conventional cell.", "The remaining notes are on the crystal's structure and ground state.", "In our tests on oxides and fluorides of Cu or Ag that is beyond divalent, the gap in r²SCAN was typically 45 to 65% narrower than HSE06's, which may itself be too wide."], "caution": "Some of these results are doubtful; see the notes after them.", "structure": {"cell": {"a": 5.761, "c": 15.256}, "sites": [["Li", "2a", 0, 0, 0], ["Ba", "8h", 0, 0.5, 0.1178], ["Cu", "2b", 0, 0, 0.5], ["C", "4e", 0, 0, 0.2262], ["O", "4e", 0, 0, 0.1409], ["O", "8i", 0.1381, 0.1381, 0.2666], ["O", "8i", 0.2269, 0.2269, 0.5015]], "relaxed_in": "r²SCAN", "starting_structure": "a calculated one from the Materials Project"}, "values": {"conductivity_W_per_m_K": null}, "ground_state": {"method": "r²SCAN", "program": "dft", "energy_above_hull_meV_per_atom": 0, "magnetic_order": "none"}, "notes_on_the_results": {"notes": ["The conductivity isn't settled, since the calculation gives its phonons a mean width of 23.7% of their frequencies, counting none as over 100%, which is too wide for the method, whose limit is 8%. That width may be the method's error, since the crystal has stiff bonds, with phonons up to 1483 cm⁻¹, and where such bonds swing, as in a molecular ion, this method can overstate four-phonon scattering. Without four-phonon scattering, whose calculated rates are unsure once they are so high, the mean width would be 4.8%. The fitted force constants give no imaginary phonon.", "The solution itself came to 0.83 W/(m K), as a mean over directions. That and the figures below may be far off, and count as no values. In our tests, crystals that were too anharmonic mostly came out at 0.4 to 0.9 times their measured conductivities, but CuI at 4 times. The force constants were fitted to the forces in 78 randomly displaced supercells, with Born charges found by perturbation theory with r²SCAN.", "By direction, the solution came to 0.95 W/(m K) in the plane of a and b, and 0.59 along c.", "The heat capacity is 2.19 MJ/(m³ K). In displacements as large as classical thermal motion's, the cubic forces are 14% of the harmonic ones. The strongest bonds set that figure, which says little of a loosely held atom. Over all the modes, most of which carry little heat, the phonons' widths are on average 23.7% of their frequencies, and would be 4.8% without four-phonon scattering. Four-phonon collisions make 46% of the scattering of those that carry the heat.", "Half of the heat is carried by phonons below 56 cm⁻¹, and nine tenths below 436, in a spectrum that reaches 1483 and whose widest gap runs from 1078 to 1388. Half is carried by free paths of over 1.9 nm, in modes that hold 1.6% of the heat capacity. Half is carried by phonons that are faster than 2.3 km/s, and half by those that live longer than 0.92 ps. These medians follow whichever modes still carry the heat, so more scattering can raise them.", "By frequency, in steps of 100 cm⁻¹ from zero, the shares of the heat are 57, 10, 6, 11, 10 and 6%. By branch, counted from the lowest at each wavevector, the first 6 carry 21, 23, 8, 1, 1 and 1%, and the other 48 together 46%.", "These are the 8 modes with the largest shares of the heat on this mesh of 486 wavevectors, each with its number of equivalent wavevectors, its frequency, speed and lifetime, and their joint share: branch 3 at q = (1/9, 0, 0), ×4, 33 cm⁻¹, 5.0 km/s, 4.1 ps, 5.8%; branch 2 at q = (1/9, 0, 1/3), ×8, 27 cm⁻¹, 2.7 km/s, 5.7 ps, 4.5%; branch 1 at q = (1/9, 0, 0), ×4, 15 cm⁻¹, 2.3 km/s, 11 ps, 3.4%; branch 2 at q = (1/9, 1/9, 0), ×4, 28 cm⁻¹, 3.0 km/s, 6.6 ps, 2.9%; branch 1 at q = (1/9, 0, 1/3), ×8, 24 cm⁻¹, 2.4 km/s, 4.8 ps, 2.9%; branch 2 at q = (1/9, 0, 0), ×4, 17 cm⁻¹, 2.5 km/s, 7.2 ps, 2.6%; branch 1 at q = (1/9, 1/9, 0), ×4, 22 cm⁻¹, 2.5 km/s, 7.4 ps, 2.2%; branch 1 at q = (1/9, 1/9, 1/3), ×8, 30 cm⁻¹, 2.5 km/s, 3.6 ps, 2.0%. The modes nearest Γ also stand for the longer waves that the mesh misses, so their shares, and those of the lowest frequencies, depend on the mesh. The four-phonon rates are sampled at random, so the lifetime and share of a mode that is scattered mostly that way can be far off.", "It would be 82% higher without four-phonon scattering, the same with one isotope of each element, and the same by relaxation times, which treat every collision as resisting the flow. Tunnelling between modes gives 50% of it, or 0.42 W/(m K), which is left out of the shares of the heat above. Our own correction for the longest sound waves, which phono3py's mesh samples poorly, gives 6% of the conductivity. In grains of 100 nm, whose walls scatter every phonon, it is 0.80 W/(m K), or 96% as much. That includes 0.42 W/(m K) of tunnelling, which was calculated again with the walls' scattering added to the modes' widths. Of the heat in those grains, tunnelling aside, half is carried below 72 cm⁻¹ and nine tenths below 442, and the lowest three branches carry 49%. With tunnelling, the conductivity within such a grain is 0.92 W/(m K) along a, 0.92 along b and 0.57 along c. Tunnelling isn't calculated again for the mean values without four-phonon scattering and with one isotope of each element, but is held at 0.42 W/(m K).", "By the fitted force constants, the lowest optical mode at Γ is 65 cm⁻¹, with 72% of its kinetic energy on O (68% on O2) and 23% on Ba; and the lowest mode of the waves that double the cell, at the zone-boundary point q = (0, 0, 1), is 35 cm⁻¹, moving the atoms mostly perpendicular to c, with 67% of its kinetic energy on Ba and 23% on O (14% on O2). Under 40 cm⁻¹ the fit can be off by tens of cm⁻¹, and can hide a weak instability. A mode can be low because its atoms are heavy, so these shares needn't show which atom is held most loosely.", "At 300 K its phonons are strongly damped. Heat then also shifts their frequencies, which is left out, and can change the value by a third or more. The widths and the four-phonon share may be too high, and the conductivity too low, since the crystal has stiff bonds, with phonons up to 1483 cm⁻¹, and where such bonds swing, as in a molecular ion, this method can overstate four-phonon scattering.", "A separate calculation of its harmonic spectrum, by frozen waves, found no imaginary mode at its own wavevectors."]}, "run_times": {"this_property": ["Drawing of randomly displaced supercells: 2 s on 4 vCPUs (AMD EPYC).", "r²SCAN single point, 76 runs: from 8 s (54 atoms, 12 k-points) to 28 s (90 atoms, 12 k-points) on 16 vCPUs (AMD EPYC), summing to 18 min.", "r²SCAN single point, 6 runs (54 atoms, 6 k-points): 16 to 18 s each on 4 vCPUs (AMD EPYC), summing to 1.8 min.", "r²SCAN DFPT permittivity and Born charges with their ground state (18 atoms, 75 k-points, further k-points of its own for the field's response): 19 s on 16 vCPUs (AMD EPYC).", "phono3py and FourPhonon, phonon Boltzmann transport with three-phonon scattering and randomly sampled four-phonon processes, after a fit of force constants to given forces (18 atoms, 486 three-phonon q-points): 6.2 min on 16 vCPUs (AMD EPYC).", "Together these used 6.5 vCPU-hours."]}}